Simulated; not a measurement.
{"formula": "Ba3Nb6Si4O26", "space_group": "P-62m", "property": "Seebeck coefficient against doping and temperature", "of": {"carriers": "holes"}, "method": {"name": "Boltzmann equation at a constant relaxation time, on r²SCAN's bands with spin–orbit coupling", "program": "The DFT code and BoltzTraP2 26.3.1", "known_error": "In our only tests with gaps over 1 eV in r²SCAN, on three oxides and TiCoSb, whose gaps reach 2.2 eV, it fell short of all 14 measured coefficients, typically by a third."}, "notes": ["BoltzTraP2 interpolated the bands from 94 k-points that symmetry leaves distinct, and misses further points near the edges by about 1 meV.", "Each mass is that of one parabolic band with as many holes and the same conductivity or Seebeck coefficient.", "The values without an axis are for grains of all orientations side by side.", "While one sign of carrier conducts, the coefficient depends on how the relaxation time changes with energy, and not on its length. The second set of values has scattering in proportion to the density of states, which in doped crystals missed measurements by more, nearly always falling short, and sometimes had the wrong sign.", "Doping only moves the Fermi level in the static crystal's bands, which is crude at 10²¹ per cm³. Phonon drag and polarons are left out, and whether the crystal can be so doped or so heated isn't calculated.", "The remaining notes are on the crystal's structure and ground state.", "The gap in r²SCAN is typically 20 to 30% too narrow, by our tests."], "caution": "Some of these results are doubtful; see the notes after them.", "values": {"net_doping_per_cm3": [1e+18, 1e+19, 1e+20, 1e+21], "seebeck_coefficient_microvolt_per_K": {"300 K": [792, 594, 395, 194], "600 K": [811, 613, 414, 210], "900 K": [823, 624, 426, 222]}, "seebeck_coefficient_with_scattering_by_density_of_states_microvolt_per_K": {"300 K": [792, 593, 395, 196], "600 K": [815, 617, 418, 214], "900 K": [828, 629, 430, 228]}, "seebeck_coefficient_by_axis_microvolt_per_K": {"a": {"300 K": [788, 590, 391, 189], "600 K": [814, 615, 416, 213], "900 K": [826, 628, 429, 227]}, "c": {"300 K": [794, 595, 396, 195], "600 K": [810, 612, 413, 208], "900 K": [822, 623, 424, 221]}}, "conductivity_over_relaxation_time_1e18_per_ohm_m_s": {"300 K": [0.0035, 0.035, 0.35, 3.5], "600 K": [0.003, 0.03, 0.3, 2.9], "900 K": [0.0025, 0.025, 0.25, 2.3]}, "conductivity_over_relaxation_time_by_axis_1e18_per_ohm_m_s": {"a": {"300 K": [0.0013, 0.013, 0.13, 1.3], "600 K": [0.0011, 0.011, 0.11, 1.1], "900 K": [0.00093, 0.0093, 0.093, 0.89]}, "c": {"300 K": [0.0078, 0.078, 0.79, 8.0], "600 K": [0.0068, 0.068, 0.68, 6.6], "900 K": [0.0055, 0.055, 0.55, 5.2]}}, "fermi_level_below_the_valence_band_top_eV": {"300 K": [-0.19, -0.13, -0.07, 0.0], "600 K": [-0.41, -0.29, -0.17, -0.04], "900 K": [-0.64, -0.46, -0.28, -0.09]}, "conductivity_mass_in_electron_masses": {"300 K": [8.1, 8.1, 8.1, 8.0], "600 K": [9.3, 9.3, 9.3, 9.6], "900 K": [11, 11, 11, 12]}, "seebeck_mass_in_electron_masses": {"300 K": [10, 10, 10, 9.1], "600 K": [5.9, 5.9, 5.8, 5.2], "900 K": [4.3, 4.3, 4.2, 3.9]}, "highest_power_factor_over_relaxation_time_1e10_W_per_m_K2_s": {"300 K": 13, "600 K": 13, "900 K": 12}, "doping_at_that_power_factor_per_cm3": {"300 K": 1e+21, "600 K": 1e+21, "900 K": 1e+21}, "seebeck_coefficient_at_that_power_factor_microvolt_per_K": {"300 K": 194, "600 K": 210, "900 K": 222}, "gap_of_these_bands_eV": 2.92}, "structure": {"cell": {"a": 9.05, "c": 7.713}, "sites": [["Ba", "3f", 0.3978, 0, 0], ["Nb", "6i", 0.7619, 0, 0.2565], ["Si", "4h", "1/3", "2/3", 0.2924], ["O", "2d", "1/3", "2/3", 0.5], ["O", "3f", 0.7746, 0, 0], ["O", "3g", 0.7156, 0, 0.5], ["O", "6i", 0.1772, 0, 0.2703], ["O", "12l", 0.1837, 0.696, 0.2138]], "relaxed_in": "r²SCAN", "starting_structure": "a measured one from the Crystallography Open Database"}, "ground_state": {"method": "r²SCAN", "program": "dft", "energy_above_hull_meV_per_atom": 0, "magnetic_order": "none"}, "notes_on_the_results": {"notes": ["The holes are so heavy that they may hop rather than move in bands, which the calculation assumes.", "The bands have a gap of 2.92 eV, against a gap of 2.92 eV without spin–orbit coupling.", "Within 0.3 eV of their top, the valence bands have maxima at Γ (one valley, shared by 2 bands) and at M (3 valleys, 0.03 eV lower). Valleys with a barrier of under 15 meV between them count as one.", "The highest power factor is sought among the dopings of 10¹⁷ to 10²¹ per cm³ that give the coefficient the carriers' own sign, and leave the Fermi level within 0.5 eV of the gap. At 300, 600 and 900 K it is still rising at one of those limits."]}, "run_times": {"this_property": ["r²SCAN+SOC single point with band energies, 3 runs (39 atoms, 3×3×3 k-mesh): from 48 s (bands at 12 k-points) to 2.0 min (bands at 50 k-points) on 16 vCPUs (AMD EPYC), summing to 4.7 min.", "BoltzTraP2, band interpolation and Boltzmann transport (39 atoms, 60 bands, 94 irreducible k-points): 8 s on 4 vCPUs (AMD EPYC).", "BoltzTraP2, band interpolation and search for valleys (39 atoms, 60 bands, 94 irreducible k-points): 3 s on 4 vCPUs (AMD EPYC).", "Together these used 76 vCPU-minutes."]}}